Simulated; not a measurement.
{"formula": "Ca3Ga4Ge2", "space_group": "C2/m", "property": "plasma frequency and Fermi velocity", "method": {"name": "r²SCAN", "program": "The DFT code and BoltzTraP2 26.3.1", "known_error": "In our tests on 28 metals, its plasma frequencies missed the measured ones by 13% in the median and were mostly too high, most of all in the magnets Fe and FeSn, at 1.7 and 2.6 times the measured."}, "notes": ["BoltzTraP2 interpolated the bands from 757 irreducible k-points. The sums over the Fermi surface are at 300 K, without spin–orbit coupling. The plasma frequency is Drude's, unscreened. All electrons are taken to have one mean free path λ, which isn't calculated. Correlations that make electrons heavier are left out."], "structure": {"cell": {"a": 11.487, "b": 4.191, "c": 8.483, "beta": 98.31}, "sites": [["Ca", "2a", 0, 0, 0], ["Ca", "4i", 0.3284, 0, 0.3366], ["Ga", "4i", 0.0316, 0, 0.3687], ["Ga", "4i", 0.2634, 0, 0.9354], ["Ge", "4i", 0.3802, 0, 0.7142]], "relaxed_in": "r²SCAN", "starting_structure": "a calculated one from the Alexandria database"}, "values": {"plasma_frequency_eV": 2.97, "rms_fermi_velocity_1e5_m_per_s": 5.61, "resistivity_times_mean_free_path_1e-16_ohm_m2": 33.1, "lowest_plasma_frequency_eV": 2.59, "highest_plasma_frequency_eV": 3.17, "resistivity_times_mean_free_path_along_best_axis_1e-16_ohm_m2": 28.0, "resistivity_times_mean_free_path_along_worst_axis_1e-16_ohm_m2": 48.3}, "ground_state": {"method": "r²SCAN", "program": "dft", "energy_above_hull_meV_per_atom": 4, "magnetic_order": "none"}, "notes_on_the_results": {"notes": ["The plasma frequency is 3.17 eV at 13° from [101], 3.11 along b and 2.59 at 4° from [10−1], with a root mean square of 2.97. On their own k-mesh, these sums have 0.24 states per eV and atom at the Fermi level.", "The resistivity times λ is 28.0 × 10⁻¹⁶ Ω m² along b, 29.3 at 13° from [101] and 48.3 at 4° from [10−1], with a harmonic mean of 33.1."]}, "run_times": {"this_property": ["r²SCAN single point with band energies, 5 runs (9 atoms, 240 k-points): from 10 s (bands at 112 k-points) to 26 s (bands at 757 k-points) on 16 vCPUs (AMD EPYC), summing to 98 s.", "BoltzTraP2, band interpolation and Boltzmann transport, 3 runs (9 atoms, 5 bands): from 4 s (112 irreducible k-points) to 5 s (757 irreducible k-points) on 4 vCPUs (AMD EPYC), summing to 13 s.", "Together these used 27 vCPU-minutes."]}}